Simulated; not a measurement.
{"formula": "Y2CuAu", "space_group": "P2_1/m", "property": "Mössbauer parameters", "of": {"nucleus": "197Au"}, "method": {"name": "r²SCAN", "program": "dft", "known_error": "Those of linear gold(I) were 11 to 38% too small, and those of square-planar gold(III) up to 1.9 mm/s off, most of all where the measured one is near zero."}, "notes": ["Spin–orbit coupling is left out, which can move the gradients at and beside Au. In our tests it moved some heavy elements' by next to nothing, and Bi's in Bi₂Se₃ by over half.", "The line was fitted to shifts from −1.47 to +2.45 mm/s, so one outside that range may be further off."], "caution": "The crystal's structure or ground state is in some doubt; see the notes after the results.", "values": {"sites": {"Au": {"isomer_shift_mm_per_s": null, "quadrupole_splitting_mm_per_s": 2.37, "Vzz_1e21_V_per_m2": 20.9, "asymmetry": 0.66, "Vzz_axis": "at 85° to its shortest bond (to Cu)"}}}, "structure": {"cell": {"a": 5.713, "b": 4.553, "c": 7.481, "beta": 110.76}, "sites": [["Y", "2e", 0.2166, 0.25, 0.4279], ["Y", "2e", 0.2274, 0.25, 0.9287], ["Cu", "2e", 0.6553, 0.25, 0.2943], ["Au", "2e", 0.6591, 0.25, 0.788]], "relaxed_in": "r²SCAN", "starting_structure": "a calculated one from the Alexandria database"}, "ground_state": {"method": "r²SCAN", "program": "dft", "energy_above_hull_meV_per_atom": 4, "magnetic_order": "none"}, "notes_on_the_results": {"notes": ["The parameters are for atoms at rest. Velocities are for the γ ray of 77.3 keV. The splitting has the sign of eQVzz, for the ground level's tabulated quadrupole moment Q of +547 mb (Stone, IAEA, INDC(NDS)-0833, 2021).", "At Au the isomer shift comes out as +6.82 mm/s.", "By Löwdin's projections in the DFT code, Au's d orbitals hold 9.55 electrons, and dxy + dx²−y² − (dxz + dyz)/2 − dz² is −0.01, with z along the axis of Vzz. These counts move charge from anions to cations, so they compare only between sites with like neighbours, and to about 0.03 electron. A positive imbalance makes Vzz more positive, but uneven p orbitals, which aren't counted, often outweigh it.", "The isomer shift is against a source in Pt, from the density at the nucleus by a straight line that is fitted to the measured shifts of 12 sites. It misses those by nearly a fifth of their range, so the shift isn't given as a value.", "The remaining notes are on the crystal's structure and ground state.", "Learned potentials relaxed some other structures of this formula and put them higher, and DFT didn't calculate them, so one may still be lower."]}, "run_times": {"this_property": ["r²SCAN single point with electric field gradients (8 atoms, 2,112 k-points): 65 s on 16 vCPUs (Intel Xeon).", "r²SCAN single point with electric field gradients on a coarser k-mesh as a check (8 atoms, 1,080 k-points): 71 s on 4 vCPUs (Intel Xeon).", "r²SCAN single point (8 atoms, 490 k-points): 16 s on 16 vCPUs (AMD EPYC).", "Together these used 26 vCPU-minutes."]}}